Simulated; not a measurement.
{"formula": "Ca2SeCl2", "space_group": "R-3m", "property": "relaxed structure and formation energy", "method": {"name": "r²SCAN+rVV10", "program": "dft", "known_error": "On layered crystals in our tests, it missed measured formation enthalpies by 0.08 eV per atom and volumes by 1.9% on average. Its competing phases and elements may have used any of our builds. Put on one zero, their energies agreed within 0.13 meV per atom in nine of ten, but about one magnetic run in fifty ended in another state."}, "notes": ["A learned potential took the relaxation's first steps, and DFT finished it. No distortion of lower symmetry was looked for, except any that an order of spins or orbitals brings, so the crystal may be unstable against one.", "The hull is built from a list of measured and predicted phases of these elements, in the same method. Most of those were relaxed by a learned potential and then loosely by DFT, which in a few left the potential's cell as it was.", "The formation energy is relative to fcc Ca, trigonal Se and Cl₂ molecules.", "The gap in r²SCAN+rVV10 is typically 20 to 30% too narrow, by our tests."], "values": {"formation_energy_eV_per_atom": -2.596, "energy_above_hull_meV_per_atom": 24, "cohesive_energy_eV_per_atom": 4.55, "band_gap_eV": 3.69, "gap_is_direct": false, "least_direct_gap_eV": 4.3, "density_g_per_cm3": 2.84, "volume_Å3_per_atom": 26.89, "magnetic_order": "none", "dimensions_of_bonding": 2, "is_polar": false, "nearest_neighbours_Å": {"Ca–Cl": 2.75, "Ca–Se": 2.95}, "neighbours": {"Ca": "3 Cl at 2.75 Å and 3 Se at 2.95 Å [CaCl₃Se₃ octahedron, angles 87 to 98°]", "Se": "6 Ca at 2.95 Å", "Cl": "3 Ca at 2.75 Å"}, "lowest_mixture_of_other_formulas": [{"formula": "CaCl2", "space_group": "Pbca", "share_of_atoms": 0.6, "formation_energy_eV_per_atom": -2.808, "structure_is_by_analogy": true}, {"formula": "CaSe", "space_group": "Fm-3m", "share_of_atoms": 0.4, "formation_energy_eV_per_atom": -2.337, "structure_is_from": "the Materials Project"}], "energy_above_that_mixture_meV_per_atom": 24}, "structure": {"cell": {"a": 4.129, "c": 27.324}, "sites": [["Ca", "6c", 0, 0, 0.3968], ["Se", "3a", 0, 0, 0], ["Cl", "6c", 0, 0, 0.2201]], "relaxed_in": "r²SCAN+rVV10", "before_relaxation": {"source": "a calculated one from the Alexandria database", "space_group": "R-3m", "cell": {"a": 4.177, "c": 29.454}, "sites": [["Ca", "6c", 0, 0, 0.3927], ["Se", "3a", 0, 0, 0], ["Cl", "6c", 0, 0, 0.2276]]}}, "notes_on_the_results": {"notes": ["Through its 3 Se and 3 Cl, Ca shares edges with 9 Ca, and corners with 3 Ca (Ca–Se–Ca 180°).", "The strongest bonds, judged by their lengths, form layers, and the shortest contact between those is Cl–Cl at 3.77 Å.", "The CaCl₂ in the mixture lies 10 meV per atom below a measured form, which is in space group Pnnm (COD 1011280).", "Another structure of this formula, one from Alexandria in space group P-3m1, lies 5 meV per atom below the crystal, which counts as a tie, and has nearly the same volume.", "No moments survive from a start with parallel spins.", "The band gap is indirect, from Γ to the zone-boundary point k = (0, 0.5, 1). The least direct gap lies at the zone-boundary point k = (0, 0.5, 1). Here k is in the reciprocal axes of the conventional cell."]}, "run_times": {"relaxation_and_ground_state": ["The learned potential PET-MAD, first guess at the structure, which DFT may not use (5 atoms): 13 s on 4 vCPUs (AMD EPYC).", "r²SCAN+rVV10 single point (5 atoms, 100 k-points, spin-polarised): 6 s on 4 vCPUs (Intel Xeon).", "r²SCAN+rVV10 relaxation, 2 runs (5 atoms, 100 k-points): 7 s (2 steps) and 13 s (7 steps) on 4 vCPUs (Intel Xeon).", "r²SCAN+rVV10 relaxation (5 atoms, 392 k-points, 2 steps): 5 s on 16 vCPUs (Intel Xeon).", "r²SCAN+rVV10 single point with band energies, 2 runs (5 atoms, 100 k-points): 7 s (bands at 8 k-points) and 9 s (bands at 50 k-points) on 4 vCPUs (Intel Xeon).", "Together these used 5.0 vCPU-minutes."]}}